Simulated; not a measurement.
{"formula": "SrRuO3", "space_group": "C2/m", "property": "elastic stiffness", "method": {"name": "r²SCAN, from the stresses under strains of about 1% with the atoms relaxed, at 0 K", "program": "dft", "known_error": "In our tests of r²SCAN on semiconductors and insulators without moments, the bulk modulus was typically 6% from the measured one (167 crystals), and the shear modulus 4%, mostly too high (57)."}, "notes": ["The constants are the independent ones, in Voigt's notation, with x along a and y in the plane of a and b.", "The first three moduli are a polycrystal's, as Hill's means of Reuss's and Voigt's bounds, and they give the sound speeds and the Debye temperature. The hydrostatic bulk modulus is a single crystal's, in the limit of zero pressure. The minimum conductivity is Cahill's estimate of what vibrations alone would carry in the same solid fully disordered, at high temperature, and isn't the crystal's.", "An elastically stable crystal can still have unstable vibrations."], "caution": "The crystal's structure or ground state is in some doubt; see the notes after the results.", "structure": {"cell": {"a": 12.265, "b": 3.174, "c": 6.7, "beta": 100.74}, "sites": [["Sr", "4i", 0.0993, 0, 0.3726], ["Ru", "4i", 0.2993, 0, 0.143], ["O", "4i", 0.1404, 0, 0.0014], ["O", "4i", 0.2496, 0, 0.6985], ["O", "4i", 0.433, 0, 0.334]], "relaxed_in": "r²SCAN", "starting_structure": "a calculated one from the Alexandria database"}, "values": {"bulk_modulus_GPa": 132, "shear_modulus_GPa": 69.5, "young_modulus_GPa": 177, "poisson_ratio": 0.28, "elastically_stable": true, "elastic_constants_GPa": {"C11": 195, "C12": 64.9, "C13": 103, "C22": 318, "C23": 62.1, "C33": 225, "C44": 64.5, "C55": 74.6, "C66": 57.7, "C15": -0.2, "C25": -7.7, "C35": 28.2, "C46": 0.4}, "density_g_per_cm3": 6.13, "hydrostatic_bulk_modulus_GPa": 131, "bulk_modulus_bounds_GPa": [131, 133], "shear_modulus_bounds_GPa": [65.8, 73.2], "universal_anisotropy_index": 0.58, "bulk_over_shear_modulus": 1.9, "young_moduli_along_x_y_z_GPa": [142, 290, 156], "linear_compressibilities_along_x_y_z_per_TPa": [3.1, 1.99, 2.57], "longitudinal_sound_speed_km_per_s": 6.05, "transverse_sound_speed_km_per_s": 3.37, "mean_sound_speed_km_per_s": 3.75, "debye_temperature_K": 477, "minimum_lattice_thermal_conductivity_W_per_m_K": 1.3}, "measured": ["Measured on SrRuO3 (Pnma): Debye temperature 413 K (polycrystal, calorimetric, T^3 term of the low-temperature specific heat).", "Measured on SrRuO3 (Pnma): Debye temperature 448 K (polycrystal, from elastic constants, speeds of sound).", "Measured on SrRuO3 (Pnma): Poisson's ratio 0.343 (polycrystal, 97% dense, ultrasonic pulse-echo).", "Measured on SrRuO3 (Pnma): Young's modulus 161 GPa (sound velocities).", "Measured on SrRuO3 (orthorhombic perovskite, Pnma): bulk modulus 192 GPa (powder, 300 K, high-pressure XRD equation of state).", "Measured on SrRuO3 (Pnma): bulk modulus 171.5 GPa (polycrystal, speeds of sound).", "Measured on SrRuO3 (orthorhombic perovskite, Pnma): density 6518 kg/m³.", "Measured on SrRuO3 (orthorhombic, Pnma): density 6.484 g/cm³.", "Measured on SrRuO3 (Pnma): longitudinal speed of sound 6.312 km/s (polycrystal, 295 K, experimental column of Table IV).", "Measured on SrRuO3 (Pnma): shear modulus 60.1 GPa (sound velocities).", "Measured on SrRuO3 (Pnma): transverse speed of sound 3.083 km/s (polycrystal, 295 K, experimental column of Table IV).", "Measured on SrRuO3 (Pnma): transverse speed of sound 3.08 km/s (at 97% of the theoretical density, at room temperature, by ultrasonic pulse-echo, on a sintered polycrystal)."], "ground_state": {"method": "r²SCAN", "program": "dft", "energy_above_hull_meV_per_atom": 131, "magnetic_order": "none"}, "notes_on_the_results": {"notes": ["The remaining notes are on the crystal's structure and ground state.", "The crystal lies 131 meV per atom above another structure of this formula, one from the Materials Project in space group Pnma.", "At its size, the gap in r²SCAN is typically 20 to 40% too narrow, by our tests, and can be under half the real one."]}, "run_times": {"this_property": ["r²SCAN relaxation in a fixed cell for the elastic constants, 9 runs (10 atoms, 450 k-points): from 12 s (2 steps) to 34 s (7 steps) on 16 vCPUs (AMD EPYC), summing to 3.6 min."]}}